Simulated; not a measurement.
{"formula": "Cs2Au2VTe4", "space_group": "C222", "property": "magnetic ground state among collinear orders", "method": {"name": "r²SCAN+rVV10", "program": "dft", "known_error": "On metals of V to Ni other than oxides and halides in our tests, it told rightly whether a magnet has a net moment or is an antiferromagnet in 82 of 96, made strong magnets' net moments 14% too large on average, and gave moments to 13 of 22 that have no magnetic order. Its competing phases and elements may have used any of our builds. Put on one zero, their energies agreed within 0.13 meV per atom in nine of ten, but about one magnetic run in fifty ended in another state."}, "notes": ["The moments are spins alone, and a site's is that within a sphere whose radius is about 0.4 of its atom's shortest bond.", "A label such as Au1 counts that element's sites, in the structure's order.", "The values with spin–orbit coupling rest on a further run, with no atom moved and the spins started along c. All the others leave it out.", "The polarisation is averaged over about 0.1 eV.", "r²SCAN+rVV10 can give a metal moments that are too large, or that the real one lacks, and can choose the wrong order."], "caution": "Some of these results are doubtful; see the notes after them.", "values": {"magnetic_order": "ferromagnetic", "kind_of_order_is_decided_in_this_method": false, "net_moment_μB_per_formula_unit": 1.0, "magnetisation_T": 0.038, "site_moments_μB": {"Au1": -0.04, "Au2": -0.04, "V": 1.48, "Te": -0.07}, "spin_polarisation_at_fermi_level_percent": 100, "whole_band_gap_of_the_insulating_spin_eV": 1.28, "with_spin_orbit": {"sizes_of_spin_moments_μB": {"V": 1.48}, "net_spin_moment_μB_per_formula_unit": 1.02}, "without_it_on_the_same_k_points": {"sizes_of_spin_moments_μB": {"V": 1.47}, "net_spin_moment_μB_per_formula_unit": 1.0}, "list_of_orders": [{"order": "spins opposed in none of the V–V pairs at 6.45 Å, none at 6.47 Å and all at 8.02 Å", "energy_meV_per_magnetic_atom": -2.4}, {"order": "parallel spins", "energy_meV_per_magnetic_atom": 0}, {"order": "spins opposed in none of the V–V pairs at 6.45 Å, half at 6.47 Å and 3/4 at 8.02 Å", "energy_meV_per_magnetic_atom": 11.3}, {"order": "spins opposed in all of the V–V pairs at 6.45 Å, none at 6.47 Å and all at 8.02 Å", "energy_meV_per_magnetic_atom": 26}]}, "structure": {"cell": {"a": 6.469, "b": 14.669, "c": 6.45}, "sites": [["Cs", "4k", 0.25, 0.25, 0.266], ["Au", "2a", 0, 0, 0], ["Au", "2c", 0.5, 0, 0.5], ["V", "2b", 0, 0.5, 0], ["Te", "8l", 0.2341, 0.397, 0.7677]], "relaxed_in": "r²SCAN+rVV10", "starting_structure": "a calculated one from the Open Quantum Materials Database"}, "ground_state": {"method": "r²SCAN+rVV10", "program": "dft", "energy_above_hull_meV_per_atom": 69}, "notes_on_the_results": {"notes": ["By their coarse meshes of k-points, the list's energies can be several meV off.", "The magnetic order is undecided, since the lowest states are too close to rank with confidence. One of them has opposed spins and no net moment, and the values are for another.", "No state is clearly lower than this one, of those found from eight collinear starts. The list's distances and energies, per V, are from rougher runs with fewer k-points, on the structure relaxed from parallel spins. With the full k-points, and relaxed only where that promised a gain, the best other state lies 0.2 meV per V lower. That is so slight that parallel spins are shown by convention. The list leaves out further states, from +28 up.", "It is a half-metal, with its gap in the minority spin."]}}